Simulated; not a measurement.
{"formula": "C6H18Mn2O16", "space_group": "P-1", "property": "electric field gradients and quadrupole couplings", "method": {"name": "r²SCAN+U+rVV10 (U = 1.7 eV on Mn)", "program": "dft", "known_error": "In our tests on 74 crystals, none a known magnet or with a U, 83 quadrupole couplings lay typically 10% from the measured ones, but small ones can be far off, and in four salts with nearly degenerate d orbitals Fe's Mössbauer splittings were mostly 1.6 to 3 times too large."}, "notes": ["The gradients are for atoms at rest. Vzz is the tensor's principal value of largest size. A coupling is the size of eQVzz/h, for the isotope's tabulated quadrupole moment Q (Stone, IAEA, INDC(NDS)-0833, 2021). A site's number counts its element's sites in the structure's order.", "The gradients are those of the magnetic state, whose order, uneven filling of the orbitals or slight distortion can give a site a gradient or an asymmetry that the structure's symmetry forbids. Where it makes a site's atoms differ, the largest is given. An NQR line leaves out the hyperfine field of that order, which would split it.", "Our tests had no ²H. Where water or a CH₃, NH₃ or NH₄ group turns, a measured coupling is an average, and can be far smaller.", "The remaining notes are on the crystal's structure and ground state.", "In our tests on oxides of divalent Mn or Ni, the gap in r²SCAN with a U was mostly too narrow, by up to 1.8 eV.", "r²SCAN+U+rVV10 can choose the wrong magnetic order, or give one to a crystal that really has none."], "caution": "Some of these results are doubtful; see the notes after them.", "values": {"sites": {"Mn": {"Vzz_1e21_V_per_m2": 1.45, "asymmetry": 0.64, "Vzz_axis": "at 54° to its shortest bond (to O)", "isotope": "55Mn", "quadrupole_coupling_size_MHz": 11.6, "highest_NQR_line_MHz": 3.25}, "H1": {"Vzz_1e21_V_per_m2": 3.46, "asymmetry": 0.12, "isotope": "2H", "quadrupole_coupling_size_MHz": 0.239, "highest_NQR_line_MHz": 0.187}, "H2": {"Vzz_1e21_V_per_m2": 3.27, "asymmetry": 0.13, "isotope": "2H", "quadrupole_coupling_size_MHz": 0.226, "highest_NQR_line_MHz": 0.177}, "H3": {"Vzz_1e21_V_per_m2": 3.48, "asymmetry": 0.11, "isotope": "2H", "quadrupole_coupling_size_MHz": 0.241, "highest_NQR_line_MHz": 0.187}, "H4": {"Vzz_1e21_V_per_m2": 3.22, "asymmetry": 0.1, "isotope": "2H", "quadrupole_coupling_size_MHz": 0.223, "highest_NQR_line_MHz": 0.172}, "H5": {"Vzz_1e21_V_per_m2": 2.79, "asymmetry": 0.13, "isotope": "2H", "quadrupole_coupling_size_MHz": 0.193, "highest_NQR_line_MHz": 0.151}, "H6": {"Vzz_1e21_V_per_m2": 3.11, "asymmetry": 0.13, "isotope": "2H", "quadrupole_coupling_size_MHz": 0.215, "highest_NQR_line_MHz": 0.168}, "H7": {"Vzz_1e21_V_per_m2": 3.29, "asymmetry": 0.14, "isotope": "2H", "quadrupole_coupling_size_MHz": 0.227, "highest_NQR_line_MHz": 0.179}, "H8": {"Vzz_1e21_V_per_m2": 3.8, "asymmetry": 0.13, "isotope": "2H", "quadrupole_coupling_size_MHz": 0.263, "highest_NQR_line_MHz": 0.206}, "H9": {"Vzz_1e21_V_per_m2": 2.63, "asymmetry": 0.03, "isotope": "2H", "quadrupole_coupling_size_MHz": 0.182, "highest_NQR_line_MHz": 0.138}, "C1": {"Vzz_1e21_V_per_m2": 3.91, "asymmetry": 0.33}, "C2": {"Vzz_1e21_V_per_m2": 3.73, "asymmetry": 0.27}, "C3": {"Vzz_1e21_V_per_m2": -0.88, "asymmetry": 0.44}, "O1": {"Vzz_1e21_V_per_m2": -13.3, "asymmetry": 0.74, "isotope": "17O", "quadrupole_coupling_size_MHz": 8.25, "highest_NQR_line_MHz": 2.28}, "O2": {"Vzz_1e21_V_per_m2": -12.8, "asymmetry": 0.73, "isotope": "17O", "quadrupole_coupling_size_MHz": 7.94, "highest_NQR_line_MHz": 2.2}, "O3": {"Vzz_1e21_V_per_m2": -11.1, "asymmetry": 0.85, "isotope": "17O", "quadrupole_coupling_size_MHz": 6.86, "highest_NQR_line_MHz": 1.86}, "O4": {"Vzz_1e21_V_per_m2": -13.0, "asymmetry": 0.48, "isotope": "17O", "quadrupole_coupling_size_MHz": 8.02, "highest_NQR_line_MHz": 2.31}, "O5": {"Vzz_1e21_V_per_m2": -11.7, "asymmetry": 0.82, "isotope": "17O", "quadrupole_coupling_size_MHz": 7.26, "highest_NQR_line_MHz": 1.98}, "O6": {"Vzz_1e21_V_per_m2": -10.9, "asymmetry": 0.94, "isotope": "17O", "quadrupole_coupling_size_MHz": 6.72, "highest_NQR_line_MHz": 1.79}, "O7": {"Vzz_1e21_V_per_m2": -12.8, "asymmetry": 0.48, "isotope": "17O", "quadrupole_coupling_size_MHz": 7.9, "highest_NQR_line_MHz": 2.28}, "O8": {"Vzz_1e21_V_per_m2": -14.4, "asymmetry": 0.68, "isotope": "17O", "quadrupole_coupling_size_MHz": 8.9, "highest_NQR_line_MHz": 2.48}}}, "structure": {"cell": {"a": 6.147, "b": 7.907, "c": 8.022, "alpha": 108.86, "beta": 96.23, "gamma": 96.41}, "sites": [["Mn", "2i", 0.1946, 0.2394, 0.3018], ["H", "2i", 0.0529, 0.0575, 0.6806], ["H", "2i", 0.0153, 0.4087, 0.6224], ["H", "2i", 0.1575, 0.8725, 0.2562], ["H", "2i", 0.1776, 0.7438, 0.9143], ["H", "2i", 0.2049, 0.9393, 0.9029], ["H", "2i", 0.2214, 0.3166, 0.652], ["H", "2i", 0.3526, 0.7662, 0.6823], ["H", "2i", 0.3828, 0.6544, 0.4882], ["H", "2i", 0.4383, 0.5558, 0.8368], ["C", "2i", 0.2658, 0.5521, 0.1459], ["C", "2i", 0.3386, 0.2558, 0.9462], ["C", "2i", 0.4432, 0.452, 0.055], ["O", "2i", 0.1069, 0.9808, 0.3315], ["O", "2i", 0.1516, 0.3767, 0.5745], ["O", "2i", 0.1597, 0.8091, 0.8291], ["O", "2i", 0.1877, 0.6671, 0.0921], ["O", "2i", 0.207, 0.5103, 0.2773], ["O", "2i", 0.2805, 0.1548, 0.0341], ["O", "2i", 0.3149, 0.2035, 0.7802], ["O", "2i", 0.4618, 0.741, 0.6001]], "relaxed_in": "r²SCAN+U+rVV10 (U = 1.7 eV on Mn)", "starting_structure": "a measured one from the Crystallography Open Database"}, "ground_state": {"method": "r²SCAN+U+rVV10", "program": "dft", "energy_above_hull_meV_per_atom": 49, "magnetic_order": "ferromagnetic", "kind_of_order_is_decided_in_this_method": false}, "notes_on_the_results": {"notes": ["By Löwdin's projections, Mn's d orbitals hold 5.19 electrons, and dxy + dx²−y² − (dxz + dyz)/2 − dz² is +0.02, with z along the axis of Vzz. These counts move charge from anions to cations, so they compare only between sites with like neighbours, and to about 0.03 electron. A positive imbalance makes Vzz more positive, but uneven p orbitals, which aren't counted, often outweigh it.", "Where the asymmetry is near 1, Vzz's sign and axis say little.", "The remaining notes are on the crystal's structure and ground state.", "The magnetic order is undecided, since the lowest states are too close to rank with confidence.", "The gap depends on the order: in r²SCAN+U+rVV10 and on the same k-points, another state, with opposed spins and no net moment, has a gap that is 0.06 eV wider."]}, "run_times": {"this_property": ["r²SCAN+U+rVV10 single point with electric field gradients (42 atoms, 120 k-points, spin-polarised): 84 s on 16 vCPUs (Intel Xeon).", "r²SCAN+U+rVV10 single point (42 atoms, 120 k-points, spin-polarised): 79 s on 16 vCPUs (AMD EPYC).", "Together these used 43 vCPU-minutes."]}}